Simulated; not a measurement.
{"formula": "BaIn2CrF8", "space_group": "P-1", "property": "Bader charges", "method": {"name": "r²SCAN+U (U = 1 eV on Cr), with Bader's analysis of the density", "program": "our DFT code", "known_error": "In our tests on over 100 crystals, our DFT code's and VASP's mean charges of an element differed by 0.01 e in the median, and by about 0.3 e at most, in perchlorates, where our DFT code's match a calculation with all the electrons."}, "notes": ["A Bader charge is not an oxidation state: in a salt it's usually smaller, and in an alloy it also counts how the atoms share the space.", "Our own script averages the atoms' charges, and gives any maximum of the density on a bond between two like atoms of a non-metal or metalloid to those atoms.", "The remaining notes are on the crystal's structure and ground state.", "In our tests on five chlorides and bromides, the gap in r²SCAN with a U was up to 1.5 eV too narrow. We have tested no fluoride, whose gap may be several eV too narrow.", "r²SCAN+U can choose the wrong magnetic order, or give one to a crystal that really has none."], "caution": "The crystal's structure or ground state is in some doubt; see the notes after the results.", "structure": {"cell": {"a": 6.334, "b": 4.317, "c": 7.589, "alpha": 80.39, "beta": 77.21, "gamma": 74.98}, "sites": [["Ba", "1a", 0, 0, 0], ["In", "2i", 0.4315, 0.4305, 0.6804], ["Cr", "1b", 0, 0, 0.5], ["F", "2i", 0.0678, 0.6041, 0.6665], ["F", "2i", 0.2221, 0.836, 0.2864], ["F", "2i", 0.3468, -0.0366, 0.7217], ["F", "2i", 0.2861, 0.4117, 0.9516]], "relaxed_in": "r²SCAN+U (U = 1 eV on Cr)", "starting_structure": "a calculated one from the Alexandria database"}, "values": {"mean_charges_e": {"Ba": 1.76, "In": 1.55, "Cr": 1.55, "F": -0.8}, "mean_basin_volumes_Å3": {"Ba": 23.6, "In": 16.7, "Cr": 13.4, "F": 15.4}}, "ground_state": {"method": "r²SCAN+U", "program": "our DFT code", "energy_above_hull_meV_per_atom": 82, "magnetic_order": "ferromagnetic", "kind_of_order_is_decided_in_this_method": false}, "notes_on_the_results": {"notes": ["The remaining notes are on the crystal's structure and ground state.", "The crystal's relaxation moved far from the starting structure.", "The magnetic order is undecided, since the lowest states are too close to rank with confidence.", "The gap depends on the order: in r²SCAN+U and on the same k-points, another state, with opposed spins and no net moment, has a gap that is 0.05 eV wider."]}, "run_times": {"this_property": ["Our DFT code, r²SCAN+U single point with Bader charges (12 atoms, 216 k-points, spin-polarised): 28 s on 16 vCPUs (AMD EPYC)."]}}